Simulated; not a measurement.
{"formula": "BaZnF4", "space_group": "Pnma", "property": "elastic stiffness", "method": {"name": "r²SCAN, from the stresses under strains of about 1% with the atoms relaxed, at 0 K", "program": "dft", "known_error": "In our tests of r²SCAN on semiconductors and insulators without moments, the bulk modulus was typically 6% from the measured one (167 crystals), and the shear modulus 4%, mostly too high (57)."}, "notes": ["The constants are the independent ones, in Voigt's notation, with x along a and y in the plane of a and b.", "The first three moduli are a polycrystal's, as Hill's means of Reuss's and Voigt's bounds, and they give the sound speeds and the Debye temperature. The hydrostatic bulk modulus is a single crystal's, in the limit of zero pressure. The minimum conductivity is Cahill's estimate of what vibrations alone would carry in the same solid fully disordered, at high temperature, and isn't the crystal's.", "An elastically stable crystal can still have unstable vibrations.", "The remaining notes are on the crystal's structure and ground state.", "The gap of a halide in r²SCAN is typically 25 to 35% too narrow, by our tests."], "caution": "The crystal's structure or ground state is in some doubt; see the notes after the results.", "structure": {"cell": {"a": 5.762, "b": 4.24, "c": 14.495}, "sites": [["Ba", "4c", 0.2506, 0.25, 0.1029], ["Zn", "4c", 0.2178, 0.25, 0.8394], ["F", "4c", -0.0167, 0.25, 0.5732], ["F", "4c", 0.0071, 0.25, 0.9455], ["F", "4c", 0.2867, 0.25, 0.3306], ["F", "4c", 0.3947, 0.25, 0.7246]], "relaxed_in": "r²SCAN", "starting_structure": "a calculated one from the Alexandria database"}, "values": {"bulk_modulus_GPa": 59.1, "shear_modulus_GPa": 27.1, "young_modulus_GPa": 70.4, "poisson_ratio": 0.3, "elastically_stable": true, "elastic_constants_GPa": {"C11": 87.3, "C12": 62.3, "C13": 33.5, "C22": 136, "C23": 41.7, "C33": 70.4, "C44": 28.7, "C55": 18.4, "C66": 44.3}, "density_g_per_cm3": 5.23, "hydrostatic_bulk_modulus_GPa": 55.0, "bulk_modulus_bounds_GPa": [55.0, 63.1], "shear_modulus_bounds_GPa": [25.5, 28.7], "universal_anisotropy_index": 0.78, "bulk_over_shear_modulus": 2.18, "young_moduli_along_x_y_z_GPa": [55.1, 85.6, 54.1], "linear_compressibilities_along_x_y_z_per_TPa": [6.68, 1.12, 10.4], "longitudinal_sound_speed_km_per_s": 4.27, "transverse_sound_speed_km_per_s": 2.28, "mean_sound_speed_km_per_s": 2.54, "debye_temperature_K": 309, "minimum_lattice_thermal_conductivity_W_per_m_K": 0.82}, "ground_state": {"method": "r²SCAN", "program": "dft", "energy_above_hull_meV_per_atom": 8, "magnetic_order": "none"}, "notes_on_the_results": {"notes": ["The remaining notes are on the crystal's structure and ground state.", "The crystal's relaxation moved far from the starting structure.", "Another structure of this formula, a measured one (COD 2104455) in space group Cmc2_1, lies 6 meV per atom below the crystal."]}, "run_times": {"this_property": ["r²SCAN relaxation in a fixed cell for the elastic constants, 7 runs (24 atoms, 48 k-points): from 8 s (1 step) to 40 s (4 steps) on 16 vCPUs (Intel Xeon), summing to 3.3 min."]}}